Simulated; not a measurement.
{"formula": "Ca8Pd2Ag", "space_group": "Cm", "property": "electric field gradients and quadrupole couplings", "method": {"name": "r²SCAN", "program": "our DFT code", "known_error": "In our tests on 74 crystals, 83 quadrupole couplings of various elements lay typically 10% from the measured ones, and within 25% four times in five, though small ones can be far off."}, "notes": ["The gradients are for atoms at rest. Vzz is the tensor's principal value of largest size. A coupling is the size of eQVzz/h, for the isotope's tabulated quadrupole moment Q (Stone, IAEA, INDC(NDS)-0833, 2021). A site's number counts its element's sites in the structure's order.", "The gradient at Pd is what is left of large parts that cancel. In our repeats of gradients over 0.3 × 10²¹ V/m² that passed our other checks, our DFT code's and VASP's sizes differed by over a quarter at 3 of 36 sites of Pd and 12 of 55 of Pt."], "caution": "Some of these results are doubtful; see the notes after them.", "structure": {"cell": {"a": 8.94, "b": 13.245, "c": 6.136, "beta": 105.91}, "sites": [["Ca", "2a", 0, 0, 0], ["Ca", "2a", 0.2589, 0, 0.6082], ["Ca", "4b", 0.1257, 0.2712, 0.7991], ["Ca", "4b", 0.3304, 0.3673, 0.3882], ["Ca", "4b", 0.4251, 0.1336, 0.2032], ["Pd", "4b", 0.1305, 0.1867, 0.3067], ["Ag", "2a", 0.6279, 0, 0.9489]], "relaxed_in": "r²SCAN", "starting_structure": "a calculated one from the Alexandria database"}, "values": {"sites": {"Ca1": {"Vzz_1e21_V_per_m2": 1.55, "asymmetry": 0.38, "Vzz_axis": "at 72° to its shortest bond (to Pd)", "isotope": "43Ca", "quadrupole_coupling_size_MHz": 1.53, "highest_NQR_line_MHz": 0.324}, "Ca2": {"Vzz_1e21_V_per_m2": 2.26, "asymmetry": 0.04, "Vzz_axis": "at 77° to its shortest bond (to Pd)", "isotope": "43Ca", "quadrupole_coupling_size_MHz": 2.23, "highest_NQR_line_MHz": 0.478}, "Ca3": {"Vzz_1e21_V_per_m2": -2.4, "asymmetry": 0.8, "Vzz_axis": "towards a neighbouring Pd", "isotope": "43Ca", "quadrupole_coupling_size_MHz": 2.37, "highest_NQR_line_MHz": 0.472}, "Ca4": {"Vzz_1e21_V_per_m2": -1.53, "asymmetry": 0.64, "Vzz_axis": "at 27° to its shortest bond (to Pd)", "isotope": "43Ca", "quadrupole_coupling_size_MHz": 1.51, "highest_NQR_line_MHz": 0.31}, "Ca5": {"Vzz_1e21_V_per_m2": 2.79, "asymmetry": 0.31, "Vzz_axis": "at 84° to its shortest bond (to Pd)", "isotope": "43Ca", "quadrupole_coupling_size_MHz": 2.75, "highest_NQR_line_MHz": 0.583}, "Pd": {"Vzz_1e21_V_per_m2": -6.11, "asymmetry": 0.37, "isotope": "105Pd", "quadrupole_coupling_size_MHz": 97.6, "highest_NQR_line_MHz": 28.5}, "Ag": {"Vzz_1e21_V_per_m2": -4.43, "asymmetry": 0.8}}}, "ground_state": {"method": "r²SCAN", "program": "our DFT code", "energy_above_hull_meV_per_atom": 71, "magnetic_order": "none"}, "notes_on_the_results": {"notes": ["At Pd and Ag, a coarser mesh of k-points may change the gradient by up to a quarter, or by 0.04 × 10²¹ V/m² where it is small.", "Where the asymmetry is near 1, Vzz's sign and axis say little."]}, "run_times": {"this_property": ["Our DFT code, r²SCAN single point with electric field gradients, 2 runs (11 atoms): 35 s (270 k-points) and 65 s (588 k-points) on 16 vCPUs (Intel Xeon)."]}}